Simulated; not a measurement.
{"formula": "MnTe", "space_group": "P6_3/mmc", "property": "phonon spectrum", "method": {"name": "harmonic phonons by finite displacements in r²SCAN+rVV10", "program": "The DFT code for the forces and phonopy 4.13 for the interpolation, with our own scripts for the force constants and sums", "known_error": "In our tests of r²SCAN on magnetic insulators, mostly with a U, the highest optical frequency at Γ, without any longitudinal shift, was typically 1% from the measured one and at worst 35% (17 crystals), and the entropy, which lacks the spins' part, up to 22% too low (4)."}, "notes": ["The force constants are from frozen waves at 4 distinct wavevectors, on a superlattice that is at least 8 Å across.", "The LO–TO splitting is from Born charges and ε∞ found by perturbation theory with PBEsol+U, on the crystal as relaxed in PBEsol+U, with a U of 3.9 eV on Mn, so the longitudinal modes and the highest frequency are less sure than the rest.", "The optical frequencies at Γ are without the shift of the longitudinal modes.", "On a superlattice under 10 Å across the displacements may be off by 5% or more, since it has few of the long waves on which they rest.", "The sums over the modes are given whether or not the crystal survives to each temperature, and leave out anharmonicity, thermal expansion and the spins' part.", "An instability between the calculated wavevectors could be missed, as could a weak one to a uniform strain.", "The Debye temperature is that of a Debye spectrum with the same mean frequency, and can lie far from the usual one, which rests on the sound waves.", "The dispersion's lines are in the reciprocal axes of the conventional cell, and run from Γ up to the wave that doubles the primitive cell. A point with * is interpolated, which is least sure for the lowest branches, and can make a real mode imaginary. At ζ = 0 the longitudinal modes have their shift for that direction. On a superlattice under 10 Å across, a low mode with * can be off by half or more, as one was in our test of HfVGe.", "The values leave out spin–orbit coupling.", "The remaining notes are on the crystal's structure and ground state.", "A real form can lie above another if it is made at high pressure or temperature. DFT can also misrank two forms, as r²SCAN puts rutile above anatase, and hcp Co above bcc.", "Without a U, the gap in r²SCAN+rVV10 of a compound with moments on an open d shell can be several times too narrow.", "With spin–orbit coupling a gap in r²SCAN+rVV10 is usually too narrow, so it needn't be nearer the real one than the gap without.", "r²SCAN+rVV10 can choose the wrong magnetic order, or give one to a crystal that really has none."], "structure": {"cell": {"a": 4.108, "c": 6.576}, "sites": [["Mn", "2a", 0, 0, 0], ["Te", "2c", "1/3", "2/3", 0.25]], "relaxed_in": "r²SCAN+rVV10", "starting_structure": "a measured one from the Crystallography Open Database"}, "values": {"has_imaginary_modes": false, "highest_frequency_cm-1": 187, "optical_frequencies_at_gamma_cm-1": [97, 97, 101, 101, 134, 136, 136, 137, 184], "highest_longitudinal_frequency_at_gamma_cm-1": 187, "frequencies_at_zone_boundary_cm-1": {"A": [52, 52, 52, 52, 92, 92, 128, 128, 128, 128, 183, 183], "M": [53, 65, 81, 87, 92, 104, 113, 133, 140, 148, 150, 183], "L": [75, 75, 77, 77, 97, 97, 126, 126, 149, 149, 157, 157]}, "dispersion_cm-1": {"(ζ, 0, 0)": {"ζ = 0": [0, 0, 0, 97, 97, 101, 101, 134, 136, 137, 184, 187], "ζ = 1/8*": [19, 23, 44, 97, 100, 100, 102, 134, 135, 136, 179, 187], "ζ = 1/4*": [36, 44, 84, 93, 95, 101, 105, 126, 138, 139, 168, 186], "ζ = 3/8*": [48, 60, 88, 89, 90, 111, 114, 116, 139, 145, 158, 184], "ζ = 1/2": [53, 65, 81, 87, 92, 104, 113, 133, 140, 148, 150, 183]}, "(ζ, ζ, 0)": {"ζ = 0": [0, 0, 0, 97, 97, 101, 101, 134, 136, 137, 184, 187], "ζ = 1/6*": [48, 50, 87, 89, 91, 105, 107, 126, 139, 140, 171, 177], "ζ = 1/4*": [66, 68, 78, 79, 105, 107, 121, 127, 142, 142, 161, 166], "ζ = 1/3*": [57, 74, 74, 100, 107, 107, 128, 136, 136, 145, 145, 162], "ζ = 1/2": [53, 65, 81, 87, 92, 104, 113, 133, 140, 148, 150, 183]}, "(0, 0, ζ)": {"ζ = 0": [0, 0, 0, 97, 97, 101, 101, 134, 136, 136, 184, 186], "ζ = 1/8*": [13, 13, 24, 88, 88, 109, 109, 131, 135, 135, 184, 185], "ζ = 1/4*": [26, 26, 48, 77, 77, 117, 117, 123, 134, 134, 183, 184], "ζ = 3/8*": [39, 39, 65, 65, 71, 109, 123, 123, 132, 132, 183, 184], "ζ = 1/2": [52, 52, 52, 52, 92, 92, 128, 128, 128, 128, 183, 183]}}, "density_of_states": {"bin_width_cm-1": 10, "percent_of_modes": [0, 0, 1, 1, 2, 4, 9, 8, 7, 8, 8, 5, 8, 14, 7, 8, 4, 4, 2]}, "mean_frequency_cm-1": 112, "mean_frequency_by_element_cm-1": {"Mn": 121, "Te": 102}, "debye_temperature_of_the_mean_frequency_K": 214, "widest_gap_cm-1": 0, "zero_point_energy_meV_per_atom": 20.8, "vibrational_free_energy_meV_per_atom": {"50 K": 20, "100 K": 13, "200 K": -13, "298 K": -52, "600 K": -215, "1000 K": -490}, "vibrational_entropy_J_per_K_mol_atoms": {"50 K": 6.3, "100 K": 17.6, "200 K": 32.9, "298 K": 42.4, "600 K": 59.6, "1000 K": 72.3}, "isochoric_heat_capacity_J_per_K_mol_atoms": {"50 K": 11.8, "100 K": 20.0, "200 K": 23.5, "298 K": 24.3, "600 K": 24.8, "1000 K": 24.9}, "isochoric_specific_heat_at_298_K_J_per_g_K": 0.266, "mean_on_site_force_constant_N_per_m": {"Mn": 52, "Te": 87}, "rms_displacement_along_one_axis_at_298_K_Å": {"Mn": 0.124, "Te": 0.1}, "rms_displacement_along_one_axis_at_0_K_Å": {"Mn": 0.054, "Te": 0.039}, "rms_displacement_by_axis_at_298_K_Å": {"Mn": {"c": 0.12, "perpendicular to c": 0.125}, "Te": {"c": 0.103, "perpendicular to c": 0.099}}}, "measured": ["The measured standard entropy is 46.85 J/(K·mol of atoms) (quoted by Orujlu et al., Condensed Matter and Interphases, 2021).", "A measured entropy includes any share of the spins and of the conduction electrons, and what expansion adds, which a value at a fixed volume leaves out.", "Measured: Debye temperature 160 K (hexagonal).", "Measured: Debye temperature 166 K (calorimetric, from heat capacity at 80 to 100 K).", "Measured: heat capacity 36.59 J/(K·mol of atoms) (298 K).", "Measured: heat capacity 17.49 cal/(mol K) (298 K).", "Measured: heat capacity 38.45 J/(K·mol of atoms) (polycrystal, 304.5 K, near the magnetic heat capacity maximum, calorimetry).", "Measured on MnTe (F-43m): highest zone-centre phonon 190 cm⁻¹ (film, 17 K, Raman scattering).", "Measured: standard entropy 22.4 cal/(mol K) (polycrystal, 298.1 K, heat capacity extrapolated below 54 K, low-temperature calorimetry).", "Measured: standard entropy 22.4 cal/(mol K) (298 K)."], "ground_state": {"method": "r²SCAN+rVV10", "program": "dft", "energy_above_hull_meV_per_atom": 12, "magnetic_order": "antiferromagnetic"}, "notes_on_the_results": {"notes": ["The zone's boundary is listed only where a wave doubles the cell. The softest mode there has 63% of its kinetic energy on Te and 37% on Mn, and moves the atoms mostly perpendicular to c. Mn moves furthest.", "The spectrum has no gap wider than 6 cm⁻¹.", "The forces are those of its calculated antiferromagnetic order at 0 K.", "The remaining notes are on the crystal's structure and ground state.", "The crystal lies 12 meV per atom above another structure of this formula, one from our own calculations in space group P4/nmm."]}, "run_times": {"this_property": ["r²SCAN+rVV10 single point (4 atoms, 800 k-points, spin-polarised): 20 s on 4 vCPUs (AMD EPYC).", "r²SCAN+rVV10 single point, 10 runs (spin-polarised): from 20 s (4 atoms, 800 k-points) to 52 s (8 atoms, 400 k-points) on 16 vCPUs (AMD EPYC), summing to 6.2 min.", "PBEsol+U single point, 3 runs (4 atoms, spin-polarised): from 5 s (144 k-points) to 9 s (486 k-points) on 4 vCPUs (AMD EPYC), summing to 22 s.", "PBEsol+U relaxation (4 atoms, 245 k-points, spin-polarised, 5 steps): 11 s on 4 vCPUs (AMD EPYC).", "PBEsol+U single point with band energies, 4 runs (4 atoms, 486 k-points, spin-polarised): from 10 s (bands at 6 k-points) to 18 s (bands at 174 k-points) on 4 vCPUs (AMD EPYC), summing to 52 s.", "PBEsol+U DFPT permittivity and Born charges with their ground state (4 atoms, 196 k-points, 600-point k-mesh for the field's response in a reduced basis, 1,568-point k-mesh for the sum of the electric susceptibility, spin-polarised): 4.6 min on 4 vCPUs (AMD EPYC).", "phonopy, phonon spectrum and thermal properties from given force constants (4 atoms): 2 s on 4 vCPUs (AMD EPYC).", "phonopy, phonon density of states from given force constants (4 atoms): 2 s on 4 vCPUs (AMD EPYC).", "phonopy, phonon dispersion from given force constants (4 atoms): 2 s on 4 vCPUs (AMD EPYC).", "Together these used 2.1 vCPU-hours."]}}